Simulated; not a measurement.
{"material": "amorphous Er₀.₆Sc₀.₄O₁.₅ on InAlAs₂", "family": "amorphous insulators on silicon, germanium and other cubic channels", "design": {"channel": "InAlAs2", "host": "Er", "guest": "Sc", "share": 0.4, "nitrogen": 0}, "what": "one periodic stack of amorphous Er₀.₆Sc₀.₄O₁.₅ and InAlAs₂(001), with two interfaces", "formula": "Al24Er34In24Sc22As40O96", "method": "A stack is periodic, with two abrupt interfaces on InAlAs₂(001), and has no native oxide, interlayer, hydrogen or fixed charge. Both of the channel's faces end in Al and In. The insulator has just enough extra anions to take the electrons of the faces' cut bonds. The channel is an unstrained, ordered cell of eight atoms, and not a random alloy. The insulator was melted and quenched between the faces by the learned potential PET-MAD, with every mass set to 25 u, under restraints that keep the channel whole, its back bonds free of anions, the anions apart and the film unpolarised. Then r²SCAN relaxed it for up to about eight steps at one k-point, with the channel's inner planes held, and lined up the two sides by the potentials at their atoms. The insulator's edges are medians over 6 cells of the glass alone, which PET-MAD quenched and r²SCAN relaxed. They are from PBE0 with 1/ε∞ of exact exchange, in one snapshot of PET-MAD's zero-point and 300 K vibrations. The channel's edges are HSE06's at r²SCAN's lattice, with the valence edge raised as spin–orbit coupling raises r²SCAN's. The code is our DFT code, but for the channel's lattice and spin–orbit shift and the glass's ε∞, which are VASP's.", "check_against_measurements": {"summary": "This method failed its check, against internal photoemission from one group on 12 channels and photoemission from seven groups on silicon. Between channels, a change in the insulator's conduction edge over the channel's valence edge was 0.68 eV off (root mean square), where 0.5 was allowed and predicting no change gives 0.70. A change of insulator was 0.69 eV off for electrons, against 0.64, and 0.87 for holes, against 0.92. Without silica, both were about twice as far off as predicting no change. Against internal photoemission, the conduction edges of insulators other than silica lay 0.5 eV too low on silicon, on average, and 0.5 eV too high on germanium. Barriers for holes were 0.7 eV too high on average, and Al₂O₃'s and HfO₂'s on silicon 0.9 to 2.3 eV too high. Nine of the alloy channels weren't compared, SiGe among them. The channel's gap, which the barrier for electrons subtracts, is unchecked, as are the density, the permittivity and the bonds.", "properties": {}}, "known_limit": "Where our DFT code holds a lanthanide's 4f shell in the core, it uses pslibrary's PAW files with an added f projector. That projector was set by agreement with VASP, so a repeat in VASP isn't wholly independent.", "caveats": ["The potential feels no long-range field, and it sets where the ions near the interface end up, and so the interface's dipole. Melting eight pairs again in r²SCAN moved their mean barriers by up to 0.7 eV, and the standard errors leave that out.", "A stack has a gap if r²SCAN gives it over 0.3 eV at its one k-point. The others are averaged in, and the mean is unsound if they are the majority.", "The learned potential treated Er as Y. DFT has Er with its 4f shell in the core, so the edges leave out any 4f levels.", "By our own rule, a cell is partly crystallised if its cations' strongest Bragg peak is over half a perfect crystal's. Glassy ones have 0.15 to 0.4 of it, and some lie between.", "The hybrid's gaps of these glasses can miss those of real films by about 2 eV either way. Silica's is 9.9 eV against a measured 8.9 (Afanas'ev and Stesmans, 2000)."], "this_stack": {"electron_barrier_ev": 1.874, "hole_barrier_ev": 2.532, "r2scan_gap_at_one_k_point_ev": 2.033}, "mean_of_all_stacks": {"electron_barrier_ev": 1.791, "hole_barrier_ev": 2.616, "percent_with_a_gap": 100.0}, "partly_crystallised": false, "strongest_bragg_peak_of_the_cations": 0.234, "mean_atom_of_the_channel_faces": {"bonds_to_insulator_anions": 2.062, "bonds_to_insulator_cations": 0.125, "bonds_along_the_face": 0.0, "share_with_under_four_bonds": 0.0}, "largest_force_left_ev_angstrom": 0.082, "quench_ps": 13.8, "structure_from_learned_potential": {"lattice_angstrom": [[11.771, 0.0, 0.0], [0.0, 11.771, 0.0], [0.0, 0.0, 32.023]], "sites_fractional": [["Al", 0.0122, 0.9999, 0.4643], ["In", 0.214, 0.2041, 0.4503], ["Al", 0.9817, 0.4739, 0.463], ["In", 0.2807, 0.7659, 0.4594], ["Al", 0.4789, 0.9878, 0.4619], ["In", 0.7694, 0.2658, 0.4657], ["Al", 0.5081, 0.5128, 0.4559], ["In", 0.7185, 0.7185, 0.46], ["As", 0.108, 0.3695, 0.4131], ["As", 0.3868, 0.1199, 0.4111], ["As", 0.1172, 0.8673, 0.4166], ["As", 0.3885, 0.6277, 0.4097], ["As", 0.6145, 0.3665, 0.4161], ["As", 0.8859, 0.123, 0.418], ["As", 0.61, 0.8728, 0.4165], ["As", 0.8856, 0.6209, 0.4178], ["Al", 0.9936, 0.2453, 0.3676], ["In", 0.2442, 0.992, 0.3669], ["Al", 0.9988, 0.7472, 0.3697], ["In", 0.2478, 0.4979, 0.3679], ["Al", 0.5001, 0.2504, 0.3668], ["In", 0.7496, 0.9994, 0.3704], ["Al", 0.5023, 0.7531, 0.3663], ["In", 0.7503, 0.4991, 0.3688], ["As", 0.1142, 0.125, 0.3216], ["As", 0.3858, 0.375, 0.3216], ["As", 0.1142, 0.625, 0.3216], ["As", 0.3858, 0.875, 0.3216], ["As", 0.6142, 0.125, 0.3216], ["As", 0.8858, 0.375, 0.3216], ["As", 0.6142, 0.625, 0.3216], ["As", 0.8858, 0.875, 0.3216], ["Al", 0.0, 0.0, 0.2757], ["In", 0.25, 0.25, 0.2757], ["Al", 0.0, 0.5, 0.2757], ["In", 0.25, 0.75, 0.2757], ["Al", 0.5, 0.0, 0.2757], ["In", 0.75, 0.25, 0.2757], ["Al", 0.5, 0.5, 0.2757], ["In", 0.75, 0.75, 0.2757], ["As", 0.1142, 0.375, 0.2297], ["As", 0.3858, 0.125, 0.2297], ["As", 0.1142, 0.875, 0.2297], ["As", 0.3858, 0.625, 0.2297], ["As", 0.6142, 0.375, 0.2297], ["As", 0.8858, 0.125, 0.2297], ["As", 0.6142, 0.875, 0.2297], ["As", 0.8858, 0.625, 0.2297], ["Al", 0.0, 0.25, 0.1838], ["In", 0.25, 0.0, 0.1838], ["Al", 0.0, 0.75, 0.1838], ["In", 0.25, 0.5, 0.1838], ["Al", 0.5, 0.25, 0.1838], ["In", 0.75, 0.0, 0.1838], ["Al", 0.5, 0.75, 0.1838], ["In", 0.75, 0.5, 0.1838], ["As", 0.1142, 0.125, 0.1378], ["As", 0.3858, 0.375, 0.1378], ["As", 0.1142, 0.625, 0.1378], ["As", 0.3858, 0.875, 0.1378], ["As", 0.6142, 0.125, 0.1378], ["As", 0.8858, 0.375, 0.1378], ["As", 0.6142, 0.625, 0.1378], ["As", 0.8858, 0.875, 0.1378], ["Al", 0.9923, 0.0013, 0.0903], ["In", 0.249, 0.2505, 0.0948], ["Al", 0.9968, 0.5056, 0.0905], ["In", 0.2577, 0.7414, 0.0895], ["Al", 0.4972, 0.9996, 0.0913], ["In", 0.7533, 0.2489, 0.0888], ["Al", 0.5043, 0.4985, 0.0905], ["In", 0.7501, 0.7548, 0.0897], ["As", 0.112, 0.3705, 0.0476], ["As", 0.3819, 0.1307, 0.0472], ["As", 0.1114, 0.871, 0.0464], ["As", 0.4056, 0.625, 0.0418], ["As", 0.6228, 0.3823, 0.0398], ["As", 0.8744, 0.1143, 0.0406], ["As", 0.6064, 0.8744, 0.0428], ["As", 0.8952, 0.6431, 0.0401], ["Al", 0.0153, 0.2307, 0.0011], ["In", 0.2188, 0.0268, 0.0066], ["Al", 0.0098, 0.775, 0.9879], ["In", 0.2843, 0.4632, 0.0106], ["Al", 0.4922, 0.2556, 0.9986], ["In", 0.6927, 0.0193, 0.9882], ["Al", 0.5416, 0.7603, 0.9788], ["In", 0.7407, 0.5417, 0.9959], ["Sc", 0.2614, 0.3185, 0.9211], ["Er", 0.2177, 0.9981, 0.746], ["O", 0.3343, 0.1453, 0.7302], ["O", 0.4221, 0.1794, 0.8173], ["O", 0.6467, 0.3546, 0.903], ["O", 0.1557, 0.8296, 0.7761], ["O", 0.4546, 0.2229, 0.6627], ["Er", 0.254, 0.7911, 0.9246], ["Sc", 0.8716, 0.8546, 0.5474], ["O", 0.0658, 0.4976, 0.5067], ["O", 0.3797, 0.8999, 0.4845], ["O", 0.2509, 0.4231, 0.6497], ["Er", 0.4682, 0.2722, 0.7618], ["O", 0.9601, 0.3146, 0.9619], ["O", 0.0989, 0.0974, 0.8661], ["Er", 0.9927, 0.1676, 0.7198], ["Er", 0.7211, 0.5261, 0.8892], ["O", 0.9572, 0.2404, 0.6537], ["O", 0.8156, 0.5039, 0.7653], ["Sc", 0.2725, 0.2788, 0.6908], ["Er", 0.7224, 0.6138, 0.7224], ["Er", 0.5443, 0.8153, 0.7391], ["O", 0.282, 0.9909, 0.8141], ["O", 0.7675, 0.977, 0.568], ["O", 0.6379, 0.2459, 0.7336], ["Er", 0.879, 0.6012, 0.6209], ["Er", 0.3795, 0.8601, 0.5545], ["O", 0.3638, 0.888, 0.723], ["O", 0.5948, 0.5992, 0.4873], ["O", 0.4669, 0.7881, 0.8058], ["O", 0.9428, 0.9184, 0.4993], ["Er", 0.4431, 0.0318, 0.9299], ["Er", 0.4464, 0.4019, 0.6219], ["Er", 0.6904, 0.3493, 0.5785], ["O", 0.1096, 0.3231, 0.7036], ["O", 0.3644, 0.3839, 0.7273], ["O", 0.3172, 0.5033, 0.5742], ["O", 0.974, 0.8021, 0.7028], ["Sc", 0.8385, 0.9067, 0.714], ["O", 0.191, 0.2991, 0.8174], ["Er", 0.7485, 0.3424, 0.7933], ["O", 0.6834, 0.1668, 0.608], ["Sc", 0.2581, 0.1519, 0.8398], ["O", 0.3588, 0.4042, 0.8791], ["O", 0.0396, 0.5737, 0.8662], ["Er", 0.7974, 0.2779, 0.9319], ["Sc", 0.7758, 0.804, 0.8151], ["O", 0.7718, 0.9286, 0.7725], ["O", 0.8858, 0.1912, 0.881], ["O", 0.4781, 0.2693, 0.5696], ["O", 0.8311, 0.0823, 0.7172], ["O", 0.6549, 0.8924, 0.8494], ["O", 0.9382, 0.7476, 0.7962], ["Sc", 0.3148, 0.8237, 0.6637], ["Er", 0.0583, 0.9483, 0.8244], ["O", 0.2285, 0.2047, 0.6308], ["O", 0.2826, 0.2441, 0.5098], ["Sc", 0.4466, 0.0391, 0.7004], ["Sc", 0.0926, 0.3318, 0.631], ["O", 0.1063, 0.0391, 0.6915], ["O", 0.1154, 0.3582, 0.8909], ["O", 0.5204, 0.7288, 0.5588], ["Er", 0.4072, 0.1216, 0.6044], ["O", 0.5255, 0.9826, 0.5832], ["O", 0.3426, 0.7354, 0.6086], ["O", 0.8173, 0.6765, 0.8627], ["O", 0.345, 0.9982, 0.6515], ["O", 0.8635, 0.2767, 0.5699], ["O", 0.2291, 0.6705, 0.6853], ["O", 0.8352, 0.4332, 0.8456], ["O", 0.5608, 0.1467, 0.9709], ["Sc", 0.0001, 0.8582, 0.6435], ["O", 0.4201, 0.7221, 0.9477], ["O", 0.3225, 0.5889, 0.7926], ["Er", 0.2093, 0.4839, 0.8392], ["Er", 0.9729, 0.7568, 0.8925], ["Er", 0.9727, 0.4434, 0.7282], ["O", 0.6766, 0.6954, 0.7844], ["Sc", 0.6743, 0.6326, 0.5546], ["O", 0.5606, 0.3943, 0.8075], ["O", 0.3986, 0.8867, 0.8808], ["O", 0.8335, 0.4901, 0.9409], ["O", 0.0997, 0.1307, 0.9739], ["Er", 0.2895, 0.7762, 0.8239], ["O", 0.022, 0.4807, 0.6078], ["O", 0.6325, 0.6486, 0.9599], ["O", 0.2973, 0.6447, 0.8779], ["O", 0.5233, 0.6172, 0.7337], ["O", 0.1048, 0.3041, 0.5623], ["O", 0.3081, 0.7007, 0.5181], ["O", 0.6646, 0.2489, 0.5183], ["Er", 0.2213, 0.4169, 0.5269], ["Sc", 0.6418, 0.0795, 0.5526], ["O", 0.8017, 0.5086, 0.5679], ["O", 0.6938, 0.698, 0.6139], ["O", 0.9641, 0.8752, 0.9508], ["Sc", 0.6978, 0.0834, 0.7555], ["O", 0.5765, 0.8882, 0.9474], ["O", 0.5352, 0.0769, 0.4992], ["O", 0.5594, 0.0916, 0.8788], ["Er", 0.408, 0.5493, 0.9198], ["O", 0.5489, 0.6007, 0.8736], ["Er", 0.9834, 0.052, 0.9213], ["O", 0.9457, 0.7632, 0.5966], ["Sc", 0.6267, 0.2209, 0.6683], ["O", 0.6264, 0.375, 0.6429], ["Er", 0.8771, 0.1247, 0.6107], ["O", 0.2864, 0.9522, 0.9542], ["O", 0.8508, 0.9478, 0.6492], ["O", 0.0688, 0.0867, 0.7793], ["O", 0.0448, 0.0565, 0.5903], ["O", 0.5545, 0.511, 0.5748], ["O", 0.7154, 0.1605, 0.8113], ["O", 0.1638, 0.8661, 0.6365], ["O", 0.3909, 0.34, 0.9721], ["O", 0.2293, 0.4828, 0.9481], ["O", 0.789, 0.0807, 0.9383], ["Er", 0.744, 0.0526, 0.8668], ["Sc", 0.1761, 0.0373, 0.6342], ["Er", 0.5154, 0.5913, 0.8042], ["Er", 0.0356, 0.4844, 0.9317], ["O", 0.6072, 0.0403, 0.6786], ["Sc", 0.9504, 0.4074, 0.5517], ["Sc", 0.4293, 0.5904, 0.5371], ["O", 0.1072, 0.0976, 0.4862], ["O", 0.5059, 0.811, 0.663], ["O", 0.073, 0.6831, 0.9503], ["O", 0.5391, 0.0063, 0.7589], ["Sc", 0.0511, 0.7216, 0.7505], ["Er", 0.5058, 0.2757, 0.8681], ["Sc", 0.2542, 0.5862, 0.6288], ["Er", 0.3469, 0.5616, 0.7207], ["Sc", 0.9173, 0.5724, 0.8187], ["O", 0.3395, 0.1769, 0.8981], ["O", 0.7112, 0.7975, 0.7017], ["Sc", 0.1498, 0.1358, 0.5475], ["O", 0.4221, 0.5645, 0.6536], ["O", 0.928, 0.2961, 0.7704], ["O", 0.7703, 0.7418, 0.5209], ["Sc", 0.5125, 0.6823, 0.6232], ["O", 0.1372, 0.8274, 0.8706], ["O", 0.414, 0.4501, 0.4928], ["O", 0.8805, 0.3885, 0.4869], ["Er", 0.4746, 0.2603, 0.503], ["Er", 0.477, 0.9923, 0.824], ["O", 0.9054, 0.9309, 0.8651], ["Er", 0.6639, 0.9037, 0.6349], ["O", 0.0547, 0.5551, 0.7726], ["Er", 0.0148, 0.2498, 0.8337], ["Er", 0.5512, 0.7861, 0.8883], ["O", 0.8727, 0.5557, 0.6859], ["O", 0.2748, 0.032, 0.5681]]}, "structure_after_r2scan": {"lattice_angstrom": [[11.771, 0.0, 0.0], [0.0, 11.771, 0.0], [0.0, 0.0, 32.023]], "sites_fractional": [["Al", 0.012, 0.9976, 0.4669], ["In", 0.2156, 0.2026, 0.4523], ["Al", 0.9858, 0.4707, 0.4642], ["In", 0.2828, 0.7654, 0.4622], ["Al", 0.4785, 0.9877, 0.4638], ["In", 0.7687, 0.2678, 0.467], ["Al", 0.5083, 0.508, 0.457], ["In", 0.7172, 0.7143, 0.4618], ["As", 0.1097, 0.3664, 0.4137], ["As", 0.3869, 0.119, 0.4122], ["As", 0.1171, 0.8652, 0.4187], ["As", 0.3883, 0.6266, 0.4114], ["As", 0.6155, 0.3654, 0.4161], ["As", 0.8859, 0.1222, 0.4199], ["As", 0.6102, 0.8706, 0.418], ["As", 0.8868, 0.6205, 0.4193], ["Al", 0.9932, 0.244, 0.3683], ["In", 0.2437, 0.9908, 0.368], ["Al", 0.9987, 0.747, 0.3702], ["In", 0.248, 0.4977, 0.3685], ["Al", 0.4995, 0.2495, 0.3674], ["In", 0.7493, 0.9987, 0.3713], ["Al", 0.5016, 0.752, 0.3672], ["In", 0.7513, 0.4996, 0.3695], ["As", 0.1142, 0.125, 0.3216], ["As", 0.3858, 0.375, 0.3216], ["As", 0.1142, 0.625, 0.3216], ["As", 0.3858, 0.875, 0.3216], ["As", 0.6142, 0.125, 0.3216], ["As", 0.8858, 0.375, 0.3216], ["As", 0.6142, 0.625, 0.3216], ["As", 0.8858, 0.875, 0.3216], ["Al", 0.0, 0.0, 0.2757], ["In", 0.25, 0.25, 0.2757], ["Al", 0.0, 0.5, 0.2757], ["In", 0.25, 0.75, 0.2757], ["Al", 0.5, 0.0, 0.2757], ["In", 0.75, 0.25, 0.2757], ["Al", 0.5, 0.5, 0.2757], ["In", 0.75, 0.75, 0.2757], ["As", 0.1142, 0.375, 0.2297], ["As", 0.3858, 0.125, 0.2297], ["As", 0.1142, 0.875, 0.2297], ["As", 0.3858, 0.625, 0.2297], ["As", 0.6142, 0.375, 0.2297], ["As", 0.8858, 0.125, 0.2297], ["As", 0.6142, 0.875, 0.2297], ["As", 0.8858, 0.625, 0.2297], ["Al", 0.0, 0.25, 0.1838], ["In", 0.25, 0.0, 0.1838], ["Al", 0.0, 0.75, 0.1838], ["In", 0.25, 0.5, 0.1838], ["Al", 0.5, 0.25, 0.1838], ["In", 0.75, 0.0, 0.1838], ["Al", 0.5, 0.75, 0.1838], ["In", 0.75, 0.5, 0.1838], ["As", 0.1142, 0.125, 0.1378], ["As", 0.3858, 0.375, 0.1378], ["As", 0.1142, 0.625, 0.1378], ["As", 0.3858, 0.875, 0.1378], ["As", 0.6142, 0.125, 0.1378], ["As", 0.8858, 0.375, 0.1378], ["As", 0.6142, 0.625, 0.1378], ["As", 0.8858, 0.875, 0.1378], ["Al", 0.9927, 0.0017, 0.0898], ["In", 0.2454, 0.2542, 0.0945], ["Al", 0.9966, 0.5066, 0.0899], ["In", 0.2569, 0.7428, 0.0895], ["Al", 0.498, 0.9986, 0.0902], ["In", 0.7507, 0.2518, 0.0893], ["Al", 0.5016, 0.5018, 0.0905], ["In", 0.7474, 0.7574, 0.0891], ["As", 0.1119, 0.3744, 0.0456], ["As", 0.3806, 0.1327, 0.0489], ["As", 0.1126, 0.8737, 0.0456], ["As", 0.407, 0.633, 0.0422], ["As", 0.621, 0.3855, 0.0409], ["As", 0.8779, 0.1231, 0.0408], ["As", 0.6125, 0.8814, 0.0393], ["As", 0.8971, 0.6483, 0.041], ["Al", 0.0162, 0.2364, 0.9978], ["In", 0.2199, 0.0322, 0.0059], ["Al", 0.0093, 0.7825, 0.9869], ["In", 0.2877, 0.4709, 0.0105], ["Al", 0.4902, 0.2568, 0.0007], ["In", 0.7064, 0.0402, 0.9876], ["Al", 0.5544, 0.7689, 0.9741], ["In", 0.7461, 0.5401, 0.9974], ["Sc", 0.2712, 0.3301, 0.9222], ["Er", 0.2216, 0.0074, 0.7482], ["O", 0.3393, 0.151, 0.733], ["O", 0.4284, 0.1885, 0.8177], ["O", 0.647, 0.3691, 0.9029], ["O", 0.1584, 0.8401, 0.7773], ["O", 0.4545, 0.2249, 0.6633], ["Er", 0.2702, 0.8156, 0.9205], ["Sc", 0.8718, 0.8471, 0.5501], ["O", 0.0713, 0.491, 0.508], ["O", 0.3824, 0.8982, 0.4874], ["O", 0.2566, 0.4196, 0.6502], ["Er", 0.4725, 0.2808, 0.7627], ["O", 0.9678, 0.3185, 0.9569], ["O", 0.1059, 0.0971, 0.8655], ["Er", 0.9923, 0.1754, 0.7177], ["Er", 0.7156, 0.5472, 0.8959], ["O", 0.965, 0.2285, 0.6523], ["O", 0.8186, 0.5146, 0.7711], ["Sc", 0.274, 0.2829, 0.6923], ["Er", 0.7295, 0.6291, 0.7275], ["Er", 0.5448, 0.8211, 0.741], ["O", 0.2902, 0.001, 0.8139], ["O", 0.7657, 0.968, 0.5718], ["O", 0.634, 0.245, 0.7335], ["Er", 0.8747, 0.5907, 0.6238], ["Er", 0.3838, 0.8562, 0.5565], ["O", 0.367, 0.8935, 0.7269], ["O", 0.5932, 0.596, 0.4889], ["O", 0.4731, 0.7946, 0.8088], ["O", 0.9441, 0.918, 0.5032], ["Er", 0.4558, 0.0422, 0.9299], ["Er", 0.452, 0.3972, 0.6217], ["Er", 0.6944, 0.3433, 0.5788], ["O", 0.1044, 0.3302, 0.7045], ["O", 0.3654, 0.3891, 0.729], ["O", 0.3212, 0.5006, 0.5755], ["O", 0.97, 0.8019, 0.7092], ["Sc", 0.842, 0.9183, 0.7168], ["O", 0.1937, 0.3032, 0.818], ["Er", 0.7512, 0.3558, 0.799], ["O", 0.6892, 0.1641, 0.6082], ["Sc", 0.2656, 0.1579, 0.8423], ["O", 0.3652, 0.4148, 0.8782], ["O", 0.0427, 0.5795, 0.8688], ["Er", 0.8173, 0.3042, 0.918], ["Sc", 0.784, 0.8186, 0.8186], ["O", 0.7993, 0.9475, 0.7777], ["O", 0.8955, 0.1938, 0.8726], ["O", 0.4782, 0.2603, 0.5719], ["O", 0.8282, 0.0943, 0.716], ["O", 0.6573, 0.9076, 0.8486], ["O", 0.9505, 0.7564, 0.8048], ["Sc", 0.3159, 0.826, 0.6669], ["Er", 0.058, 0.95, 0.825], ["O", 0.2305, 0.2019, 0.6326], ["O", 0.2847, 0.2418, 0.5117], ["Sc", 0.4491, 0.044, 0.7024], ["Sc", 0.0953, 0.3302, 0.6319], ["O", 0.1112, 0.0506, 0.6957], ["O", 0.1305, 0.3744, 0.8918], ["O", 0.5223, 0.7239, 0.5617], ["Er", 0.4055, 0.1162, 0.6074], ["O", 0.5249, 0.9783, 0.5864], ["O", 0.3449, 0.7387, 0.6118], ["O", 0.8192, 0.6845, 0.8666], ["O", 0.3423, 0.9997, 0.6554], ["O", 0.8667, 0.2705, 0.57], ["O", 0.2417, 0.668, 0.6876], ["O", 0.8299, 0.4389, 0.8529], ["O", 0.5595, 0.1482, 0.9732], ["Sc", 0.996, 0.8446, 0.6477], ["O", 0.4287, 0.7338, 0.9446], ["O", 0.3319, 0.5995, 0.7922], ["Er", 0.207, 0.4839, 0.8402], ["Er", 0.9817, 0.7636, 0.8927], ["Er", 0.9725, 0.451, 0.7326], ["O", 0.6836, 0.7115, 0.7869], ["Sc", 0.6753, 0.6259, 0.5572], ["O", 0.5639, 0.4037, 0.8073], ["O", 0.3993, 0.9004, 0.88], ["O", 0.8388, 0.4952, 0.9419], ["O", 0.0978, 0.1306, 0.9727], ["Er", 0.2941, 0.782, 0.8218], ["O", 0.0156, 0.4748, 0.6103], ["O", 0.6427, 0.65, 0.9584], ["O", 0.2997, 0.6596, 0.8761], ["O", 0.5352, 0.6235, 0.7359], ["O", 0.1098, 0.3042, 0.5642], ["O", 0.3125, 0.701, 0.5211], ["O", 0.6635, 0.2503, 0.5194], ["Er", 0.2252, 0.4126, 0.5288], ["Sc", 0.6405, 0.0732, 0.5554], ["O", 0.8019, 0.5019, 0.5704], ["O", 0.6944, 0.6909, 0.6174], ["O", 0.9738, 0.886, 0.9493], ["Sc", 0.7047, 0.0954, 0.7588], ["O", 0.5848, 0.8948, 0.9424], ["O", 0.5342, 0.0758, 0.5018], ["O", 0.5635, 0.1029, 0.8788], ["Er", 0.4038, 0.5658, 0.9165], ["O", 0.5498, 0.6134, 0.8733], ["Er", 0.9849, 0.0608, 0.9187], ["O", 0.9409, 0.7514, 0.6007], ["Sc", 0.6295, 0.2185, 0.6686], ["O", 0.6289, 0.3701, 0.6419], ["Er", 0.8802, 0.1197, 0.6097], ["O", 0.2999, 0.9657, 0.9546], ["O", 0.8565, 0.9465, 0.6512], ["O", 0.0657, 0.094, 0.7804], ["O", 0.0471, 0.056, 0.5905], ["O", 0.5577, 0.5009, 0.5742], ["O", 0.7099, 0.1761, 0.814], ["O", 0.159, 0.8667, 0.6433], ["O", 0.3866, 0.3402, 0.9751], ["O", 0.2387, 0.498, 0.9479], ["O", 0.7959, 0.1049, 0.9348], ["Er", 0.7459, 0.0642, 0.8671], ["Sc", 0.1715, 0.0379, 0.6368], ["Er", 0.5195, 0.5987, 0.8053], ["Er", 0.0437, 0.4951, 0.9318], ["O", 0.6038, 0.0402, 0.6765], ["Sc", 0.9532, 0.4037, 0.5529], ["Sc", 0.4331, 0.5863, 0.5378], ["O", 0.1091, 0.0952, 0.4881], ["O", 0.5088, 0.8106, 0.6669], ["O", 0.0603, 0.6828, 0.9503], ["O", 0.5516, 0.0069, 0.7604], ["Sc", 0.0522, 0.7258, 0.7563], ["Er", 0.5104, 0.2867, 0.868], ["Sc", 0.2647, 0.5841, 0.6309], ["Er", 0.3617, 0.565, 0.722], ["Sc", 0.9161, 0.5782, 0.8246], ["O", 0.3492, 0.1875, 0.8988], ["O", 0.7123, 0.8111, 0.706], ["Sc", 0.1551, 0.1332, 0.5492], ["O", 0.4298, 0.5595, 0.6547], ["O", 0.9232, 0.3017, 0.77], ["O", 0.7707, 0.736, 0.5229], ["Sc", 0.5157, 0.6838, 0.6262], ["O", 0.1431, 0.8363, 0.8699], ["O", 0.4154, 0.4443, 0.4942], ["O", 0.8819, 0.3887, 0.4882], ["Er", 0.4757, 0.257, 0.5064], ["Er", 0.4815, 0.0057, 0.8236], ["O", 0.9087, 0.9378, 0.8667], ["Er", 0.667, 0.9037, 0.6379], ["O", 0.0558, 0.5579, 0.7776], ["Er", 0.0232, 0.2346, 0.825], ["Er", 0.5492, 0.7984, 0.8834], ["O", 0.8718, 0.5578, 0.69], ["O", 0.2777, 0.0267, 0.5708]]}, "definitions": "The barrier for holes is the channel's valence edge less the insulator's, and that for electrons is the insulator's conduction edge less the channel's. By our own rule, the glass's valence edge passes over one filled level for every 20 anions, which in oxides usually puts it 0.2 to 0.7 eV under the highest, and with nitrogen can put it further. Its conduction edge passes over up to as many empty levels that are spread over fewer than ten atoms.", "run_times": ["r²SCAN and HSE06 on the channel's crystal in our DFT code (8 atoms): 322 s on 16 vCPUs (Intel Xeon).", "melt, quench and vibrations of the glass with PET-MAD, 6 runs (100 atoms): 1,440 to 1,552 s each on 4 vCPUs (AMD EPYC).", "r²SCAN relaxation of the glass in our DFT code, 6 runs (100 atoms): 125 to 453 s each on 16 vCPUs (AMD EPYC, Intel Xeon).", "levels of the glass in our DFT code, once with HSE06 and twice with dielectric-dependent PBE0, 6 runs (100 atoms): 222 to 669 s each on 16 vCPUs (AMD EPYC, Intel Xeon).", "melt and quench of the insulator on the channel with PET-MAD, 10 runs (240 atoms): 545 to 1,238 s each on 16 vCPUs (AMD EPYC, Intel Xeon).", "r²SCAN relaxation of the stack in our DFT code, 10 runs (240 atoms): 310 to 1,256 s each on 16 vCPUs (Intel Xeon)."]}